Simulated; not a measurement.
{"series": "Ions by the loss of NMe2 from GaH₃₋ₙ(NMe2)ₙ, in the gas", "what_changes": "the number of H ligands that NMe2 replaces, n", "about": "These values are gathered from the members' own records, and the series may have further members that aren't given here. A pair of members is compared in the methods that have both. The methods disagree on it if two put it in opposite orders, each by more than any stated margin, and it's otherwise too close to tell if one is within that margin. Signs are counted likewise. A percentage is null where the mean size is within the margin. Agreement between methods doesn't show that they're right.", "quantities": [{"quantity": "the threshold at 0 K of dissociative attachment, with the electron on what is lost, in eV", "methods_and_checks": ["A threshold is the least energy that an electron has to bring for the parts at rest, with no barrier or resonance calculated, and a negative one means that the step gives out energy. Single points in PySCF, in a triple-zeta basis with diffuse functions (quadruple zeta for CCSD(T)), on ωB97X-D3(BJ) structures, with a shared spin–orbit shift and, unless the value is vertical, zero-point energy. A member may never have been made. Each ion has the lowest form that any start reached. Other isomers weren't searched for, and may lie lower. Thresholds of attachment aren't checked against measurements."], "members": [{"member": "e⁻ + GaH2(NMe2) → GaH2 + NMe2⁻", "ωB97M-V": 2.93, "PBE0-D3(BJ)": 2.89, "r²SCAN-D4": 2.82, "B2GP-PLYP-D3(BJ)": 3.06, "CCSD(T)": 3.06}, {"member": "e⁻ + GaH(NMe2)2 → GaH(NMe2) + NMe2⁻", "ωB97M-V": 2.72, "PBE0-D3(BJ)": 2.64, "r²SCAN-D4": 2.52, "B2GP-PLYP-D3(BJ)": 2.78, "CCSD(T)": 2.81}, {"member": "e⁻ + Ga(NMe2)3 → Ga(NMe2)2 + NMe2⁻", "ωB97M-V": 2.71, "PBE0-D3(BJ)": 2.6, "r²SCAN-D4": 2.44, "B2GP-PLYP-D3(BJ)": 2.75}], "agreement": {"margin": 0.05, "all methods": {"on_each_member's_sign": {"agree": 3, "disagree": 0}, "on_each_pair's_order": {"agree": 2, "disagree": 0, "too_close_to_tell": 1}}, "PBE0-D3(BJ) against ωB97M-V": {"on_each_member's_sign": {"agree": 3, "disagree": 0}, "on_each_pair's_order": {"agree": 2, "disagree": 0, "too_close_to_tell": 1}, "mean_difference": -0.0767, "mean_absolute_difference_as_percent_of_the_mean_size": 2.8, "mean_absolute_difference_in_changes_between_members_as_percent_of_their_mean_size": 31.8}, "r²SCAN-D4 against ωB97M-V": {"on_each_member's_sign": {"agree": 3, "disagree": 0}, "on_each_pair's_order": {"agree": 2, "disagree": 0, "too_close_to_tell": 1}, "mean_difference": -0.193, "mean_absolute_difference_as_percent_of_the_mean_size": 6.9, "mean_absolute_difference_in_changes_between_members_as_percent_of_their_mean_size": 72.7}, "B2GP-PLYP-D3(BJ) against ωB97M-V": {"on_each_member's_sign": {"agree": 3, "disagree": 0}, "on_each_pair's_order": {"agree": 2, "disagree": 0, "too_close_to_tell": 1}, "mean_difference": 0.0767, "mean_absolute_difference_as_percent_of_the_mean_size": 2.8, "mean_absolute_difference_in_changes_between_members_as_percent_of_their_mean_size": 40.9}, "CCSD(T) against ωB97M-V": {"on_each_member's_sign": {"agree": 2, "disagree": 0}, "on_each_pair's_order": {"agree": 1, "disagree": 0}, "mean_difference": 0.11, "mean_absolute_difference_as_percent_of_the_mean_size": 3.9, "mean_absolute_difference_in_changes_between_members_as_percent_of_their_mean_size": 19.0}}}, {"quantity": "the threshold at 0 K of dissociative ionisation, in eV", "methods_and_checks": ["A threshold is the least energy that an electron has to bring for the parts at rest, with no barrier or resonance calculated, and a negative one means that the step gives out energy. Single points in PySCF, in a triple-zeta basis with diffuse functions (quadruple zeta for CCSD(T)), on ωB97X-D3(BJ) structures, with a shared spin–orbit shift and, unless the value is vertical, zero-point energy. A member may never have been made. Each ion has the lowest form that any start reached. Other isomers weren't searched for, and may lie lower. The check that follows covers only the members that are marked as within it. On 16 measured thresholds of dissociative ionisation (of halomethanes, three hydrides and three carbonyls), ωB97M-V is off by a mean of 0.25 eV (2.1%), which passes the limit of 3% that was set beforehand, as do its trends."], "members": [{"member": "e⁻ + GaH2(NMe2) → GaH2⁺ + NMe2 + 2 e⁻", "ωB97M-V": 10.36, "PBE0-D3(BJ)": 10.33, "r²SCAN-D4": 10.38, "B2GP-PLYP-D3(BJ)": 10.47, "CCSD(T)": 10.57}, {"member": "e⁻ + GaH(NMe2)2 → GaH(NMe2)⁺ + NMe2 + 2 e⁻", "ωB97M-V": 9.72, "PBE0-D3(BJ)": 9.62, "r²SCAN-D4": 9.6, "B2GP-PLYP-D3(BJ)": 9.75, "CCSD(T)": 9.88}, {"member": "e⁻ + Ga(NMe2)3 → Ga(NMe2)2⁺ + NMe2 + 2 e⁻", "ωB97M-V": 9.37, "PBE0-D3(BJ)": 9.23, "r²SCAN-D4": 9.17, "B2GP-PLYP-D3(BJ)": 9.35}], "agreement": {"margin": 0.05, "all methods": {"on_each_member's_sign": {"agree": 3, "disagree": 0}, "on_each_pair's_order": {"agree": 3, "disagree": 0}}, "PBE0-D3(BJ) against ωB97M-V": {"on_each_member's_sign": {"agree": 3, "disagree": 0}, "on_each_pair's_order": {"agree": 3, "disagree": 0}, "mean_difference": -0.09, "mean_absolute_difference_as_percent_of_the_mean_size": 0.9, "mean_absolute_difference_in_changes_between_members_as_percent_of_their_mean_size": 11.1}, "r²SCAN-D4 against ωB97M-V": {"on_each_member's_sign": {"agree": 3, "disagree": 0}, "on_each_pair's_order": {"agree": 3, "disagree": 0}, "mean_difference": -0.1, "mean_absolute_difference_as_percent_of_the_mean_size": 1.2, "mean_absolute_difference_in_changes_between_members_as_percent_of_their_mean_size": 22.2}, "B2GP-PLYP-D3(BJ) against ωB97M-V": {"on_each_member's_sign": {"agree": 3, "disagree": 0}, "on_each_pair's_order": {"agree": 3, "disagree": 0}, "mean_difference": 0.04, "mean_absolute_difference_as_percent_of_the_mean_size": 0.5, "mean_absolute_difference_in_changes_between_members_as_percent_of_their_mean_size": 13.1}, "CCSD(T) against ωB97M-V": {"on_each_member's_sign": {"agree": 2, "disagree": 0}, "on_each_pair's_order": {"agree": 1, "disagree": 0}, "mean_difference": 0.185, "mean_absolute_difference_as_percent_of_the_mean_size": 1.8, "mean_absolute_difference_in_changes_between_members_as_percent_of_their_mean_size": 7.8}}}, {"quantity": "the threshold at 0 K of dissociative attachment, with the electron on what remains, in eV", "methods_and_checks": ["A threshold is the least energy that an electron has to bring for the parts at rest, with no barrier or resonance calculated, and a negative one means that the step gives out energy. Single points in PySCF, in a triple-zeta basis with diffuse functions (quadruple zeta for CCSD(T)), on ωB97X-D3(BJ) structures, with a shared spin–orbit shift and, unless the value is vertical, zero-point energy. A member may never have been made. Each ion has the lowest form that any start reached. Other isomers weren't searched for, and may lie lower. Thresholds of attachment aren't checked against measurements."], "members": [{"member": "e⁻ + GaH2(NMe2) → GaH2⁻ + NMe2", "ωB97M-V": 2.22, "PBE0-D3(BJ)": 2.17, "r²SCAN-D4": 2.12, "B2GP-PLYP-D3(BJ)": 2.45, "CCSD(T)": 2.38}, {"member": "e⁻ + GaH(NMe2)2 → GaH(NMe2)⁻ + NMe2", "ωB97M-V": 1.82, "PBE0-D3(BJ)": 1.78, "r²SCAN-D4": 1.67, "B2GP-PLYP-D3(BJ)": 2.01, "CCSD(T)": 1.99}, {"member": "e⁻ + Ga(NMe2)3 → Ga(NMe2)2⁻ + NMe2", "ωB97M-V": 1.49, "PBE0-D3(BJ)": 1.44, "r²SCAN-D4": 1.28, "B2GP-PLYP-D3(BJ)": 1.64}], "agreement": {"margin": 0.05, "all methods": {"on_each_member's_sign": {"agree": 3, "disagree": 0}, "on_each_pair's_order": {"agree": 3, "disagree": 0}}, "PBE0-D3(BJ) against ωB97M-V": {"on_each_member's_sign": {"agree": 3, "disagree": 0}, "on_each_pair's_order": {"agree": 3, "disagree": 0}, "mean_difference": -0.0467, "mean_absolute_difference_as_percent_of_the_mean_size": 2.5, "mean_absolute_difference_in_changes_between_members_as_percent_of_their_mean_size": 1.4}, "r²SCAN-D4 against ωB97M-V": {"on_each_member's_sign": {"agree": 3, "disagree": 0}, "on_each_pair's_order": {"agree": 3, "disagree": 0}, "mean_difference": -0.153, "mean_absolute_difference_as_percent_of_the_mean_size": 8.3, "mean_absolute_difference_in_changes_between_members_as_percent_of_their_mean_size": 15.1}, "B2GP-PLYP-D3(BJ) against ωB97M-V": {"on_each_member's_sign": {"agree": 3, "disagree": 0}, "on_each_pair's_order": {"agree": 3, "disagree": 0}, "mean_difference": 0.19, "mean_absolute_difference_as_percent_of_the_mean_size": 10.3, "mean_absolute_difference_in_changes_between_members_as_percent_of_their_mean_size": 11.0}, "CCSD(T) against ωB97M-V": {"on_each_member's_sign": {"agree": 2, "disagree": 0}, "on_each_pair's_order": {"agree": 1, "disagree": 0}, "mean_difference": 0.165, "mean_absolute_difference_as_percent_of_the_mean_size": 8.2, "mean_absolute_difference_in_changes_between_members_as_percent_of_their_mean_size": 2.5}}}]}